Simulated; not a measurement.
{"formula": "Mn2TiF8", "space_group": "C2/m", "property": "refractive index and optical absorption", "method": {"name": "r²SCAN+U by independent particles, moved to HSE06's gap, without excitons, local fields, phonons or spin–orbit coupling", "program": "dft", "known_error": "We have no test on magnets, and in our tests on 54 other crystals with direct gaps over 1.2 eV, it missed the refractive index measured below the gap by 3% on average."}, "notes": ["In a magnet one shift for all transitions is crude, and those within an ion's own shell, which colour many such crystals, are missing.", "The onsets share the error of HSE06's gap. In our tests on 44 magnetic insulators of 3d metals, HSE06 missed the measured gap, mostly an edge of absorption, by 0.7 eV on average, and was usually too wide.", "The remaining notes are on the crystal's structure and ground state.", "In our tests on five chlorides and bromides, the gap in r²SCAN with a U was up to 1.5 eV too narrow. We have tested no fluoride, whose gap may be several eV too narrow.", "r²SCAN+U can choose the wrong magnetic order, or give one to a crystal that really has none."], "values": {"refractive_index_at_long_wavelengths": 1.62, "electronic_permittivity": 2.64, "refractive_index_at_589_nm": 1.65, "refractive_index_at_589_nm_by_polarisation": {"at 29° from c": 1.62, "along b": 1.66, "at 14° from a": 1.67}, "birefringence_at_long_wavelengths": 0.046, "birefringence_at_589_nm": 0.051, "abbe_number": 30, "onset_of_direct_absorption_at_1_per_μm_eV": 3.72, "onset_above_band_gap_eV": 0.03, "onset_of_direct_absorption_at_10_per_μm_eV": 4.0, "direct_absorption_at_589_nm_per_μm": 0, "efficiency_of_an_ideal_solar_cell_0.5_μm_thick_by_direct_absorption_percent": 0.4}, "structure": {"cell": {"a": 9.044, "b": 6.912, "c": 4.392, "beta": 104.69}, "sites": [["Mn", "4i", 0.3549, 0, 0.666], ["Ti", "2a", 0, 0, 0], ["F", "4i", 0.137, 0, 0.751], ["F", "4i", 0.4063, 0, 0.214], ["F", "8j", 0.1225, 0.1927, 0.247]], "relaxed_in": "r²SCAN+U (U = 1.7 eV on Mn and 1.4 eV on Ti)", "starting_structure": "a calculated one from the Alexandria database"}, "ground_state": {"method": "r²SCAN+U", "program": "dft", "energy_above_hull_meV_per_atom": 42, "magnetic_order": "antiferromagnetic"}, "notes_on_the_results": {"notes": ["Every transition is moved up by 1.16 eV, which makes the least direct gap 3.72 eV, as in HSE06. The band gap in HSE06 is 3.69 eV, and without phonons nothing is absorbed between the two.", "The transition across r²SCAN+U's least direct gap is forbidden or nearly so: its Kane energy 2|p|²/m is under 0.01 eV. No transition at that point up to 3.0 eV higher has a mean Kane energy of 1 eV.", "The polarisations' onsets lie close together: their spread, from where one reaches 1 per μm to where all do, is 0.04 eV.", "Up to 11 eV, the mean ε₂, smoothed by 0.1 eV, has 5 peaks, of which the lowest in energy and the most prominent are 0.62 at 4.1 eV, 0.88 at 5.0 eV, 1.8 at 6.4 eV and 2.2 at 7.5 eV."]}, "run_times": {"this_property": ["HSE06 single point with band energies (22 atoms, 36 k-points, bands at 5 k-points, spin-polarised): 52 s on 16 vCPUs (AMD EPYC).", "r²SCAN+U single point with independent-particle optics (22 atoms, 144 k-points, 189 bands, k·p interpolation between the k-points, spin-polarised): 71 s on 16 vCPUs (AMD EPYC).", "r²SCAN+U single point with independent-particle optics (22 atoms, 144 k-points, 1 k-point for the optics, 64 empty bands, spin-polarised): 33 s on 16 vCPUs (AMD EPYC).", "Together these used 42 vCPU-minutes."]}}